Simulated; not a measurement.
{"material": "amorphous Si₃N₄", "defect": "Tl in place of Si", "method": "These results are calculated by density functional theory, in the hybrid HSE06 unless a key names another functional. The film is modelled by 6 periodic cells, with no surface, which were chosen from 32 for a low energy, a wide gap and few dangling bonds. First learned NEP potentials quenched them from the melt at about 20 K/ps and a chosen density, with springs against gas molecules, and the learned PET-MAD-S 1.6 annealed those. r²SCAN then aged each by keeping whichever of over 100 local disturbances lowered it, and r²SCAN+rVV10 relaxed it to zero stress. Plain r²SCAN then relaxed its atoms once more. Each site is a random Si atom of a cell. The film only relaxes about the defect, and isn't melted or annealed with it, so an impurity that was there during growth may be bonded otherwise. Our plane-wave PAW DFT code relaxed each charge at fixed volume and spin, first in r²SCAN (500 eV) from distorted starts and from the neighbouring charges' structures, and then in HSE06 (450 eV) from the best of those, at Γ. Spin–orbit coupling and zero-point motion are left out. Charged cells have Kumagai and Oba's correction, and vertical levels that of Gake et al., both in our own code, with the film's dielectric constants from perturbation theory in r²SCAN, at Γ in one to three of its cells.", "known_error": "In our tests, mostly on vacancies, H and main-group guests in oxides and nitrides, a site's thermodynamic level in HSE06 moved by 0.05 eV in VASP at the same structures (root mean square), by 0.2 in a cell four times as large, and by 0.2 with 60% more starts, which moved a mean of six sites by 0.1. Most hardly moved, and a few by 1 eV or more. Those starts moved HSE06's vertical levels by 0.4 eV, and formation energies in both HSE06 and r²SCAN by 0.2, apart from two sites in Si₃N₄. Where we compared them, HSE06's gaps of such cells lay from about 1.5 eV under measured ones (SiO₂ and AlN) to about 1 over (Nb₂O₅), so whether a level near an edge is in a real film's gap isn't settled.", "check_against_measurements": "We found no measured level of an identified defect in an amorphous nitride. In HSE06, eleven vertical levels in amorphous oxides were 0.9 eV from measured absorption, photoemission and detrapping energies (root mean square), which misses our bar of 0.6, though an absorption also has the attraction that these leave out. The error in a change was 1.2 eV, against 2.1 for predicting none. HSE06's thermodynamic levels in two silicate glasses failed against redox potentials in melts: under 80% of pairs were in order, and changes were worse than predicting none. A melt compensates each charge and these cells don't, and the errors follow the defect's charge, by about 1 eV for each unit.", "definitions": "A level is the Fermi level at which two relaxed charges are equal in energy, whatever barrier lies between them. A vertical level keeps the atoms of its first charge, and has no attraction between electron and hole. Each method's edges are its own highest filled and lowest empty levels of the same cell with nothing added. They can be tail states, and they and the film's own traps can lie on the miscoordinated atoms that a fast quench leaves. U is the level at which a charge gains an electron less that at which it loses one. It is given only at sites where every carrier is on or beside the defect, and the spin on the Tl changes in both steps with no bond between anions made or broken, so its mean needn't be the difference of the mean levels. A carrier counts as spread if under about half of it lies in a sphere of 15 atoms' volume. So small a cell can't hold a shallow, hydrogen-like state. A state with no unpaired electron is spin-restricted. Each method has its own state of each charge, which is the lowest that it found, except that one with a spread carrier has to be 0.7 eV lower to count, and one with a carrier trapped elsewhere 0.5 eV. Charges that weren't tried can be lower, as the film itself can trap further carriers. A bond is any contact within 0.45 Å of the covalent radii's sum that no third atom bridges at over 80°. Formation energies have the Fermi level at the method's own valence edge, and exchange atoms with hcp Tl and Si. They leave out what the glass itself gained, where undoing the defect shows a gain. If the Tl held all the change, its formal valence would be the charge plus 4. An atom's spin or share is that in its Voronoi cell.", "charges_tried": ["0", "−1", "−2", "−3"], "site": "6 of 6", "place_angstrom": [9.18, 2.37, 10.31], "bonds_of_the_Si_that_was_there_in_r2scan": "N at 1.67, N at 1.69, N at 1.71, N at 1.76 Å", "the_host_cells_atoms_by_number_of_bonds_in_r2scan": {"N": {"2": 1, "3": 60, "4": 3}, "Si": {"4": 46, "5": 2}}, "structure_before_relaxing_made_from_the_r2scan_host": {"lattice_angstrom": [[10.866, -0.088, 0.295], [-0.088, 10.494, 0.04], [0.295, 0.04, 10.724]], "positions_angstrom": {"N1": [0.56, 8.47, 8.02], "N2": [6.77, 1.31, 4.65], "N3": [5.46, 4.02, 6.15], "N4": [11.08, 0.32, 6.67], "N5": [6.6, 5.44, 7.87], "N6": [0.58, 2.93, 6.94], "N7": [1.44, 10.17, 0.39], "N8": [7.88, 6.0, 10.3], "N9": [8.5, 2.17, 2.71], "N10": [9.16, 0.1, 4.57], "N11": [7.4, 5.54, 5.11], "N12": [8.8, 4.0, 6.97], "N13": [10.14, 1.67, 0.5], "N14": [2.56, 9.46, 6.2], "N15": [0.53, 8.18, 5.36], "N16": [10.78, 8.97, 2.85], "N17": [2.85, 3.93, 5.92], "N18": [7.27, 5.29, 2.46], "N19": [3.77, 9.6, 8.88], "N20": [6.74, 8.08, 8.52], "N21": [9.9, 2.83, 4.82], "N22": [2.49, 5.02, 10.79], "N23": [3.82, 8.86, 0.98], "N24": [2.73, 0.16, 2.77], "N25": [8.17, 10.1, 2.03], "N26": [4.64, 6.51, 2.17], "N27": [5.17, 9.72, 3.69], "N28": [9.37, 2.07, 8.68], "N29": [5.74, 4.02, 1.01], "N30": [5.74, 1.39, 2.04], "N31": [5.2, 10.49, 7.02], "N32": [3.22, 2.82, 1.86], "N33": [2.08, 2.42, 10.16], "N34": [2.97, 1.57, 7.5], "N35": [4.16, 4.04, 8.75], "N36": [0.48, 3.46, 2.01], "N37": [10.99, 0.88, 2.86], "N38": [0.36, 0.39, 8.91], "N39": [8.87, 3.8, 0.54], "N40": [10.94, 6.4, 10.22], "N41": [3.0, 8.14, 3.52], "N42": [2.31, 6.0, 8.01], "N43": [2.71, 6.46, 5.18], "N44": [4.73, 4.79, 3.91], "N45": [5.19, 7.09, 4.96], "N46": [8.89, 6.88, 6.83], "N47": [2.33, 7.55, 10.11], "N48": [9.02, 7.32, 1.6], "N49": [9.65, 6.61, 4.09], "N50": [7.03, 9.1, 5.88], "N51": [7.68, 1.71, 10.8], "N52": [6.64, 2.66, 8.36], "N53": [9.05, 9.47, 7.54], "N54": [0.88, 6.53, 1.98], "N55": [0.31, 5.39, 5.89], "N56": [9.08, 8.6, 9.98], "N57": [6.46, 8.27, 0.68], "N58": [6.57, 10.36, 9.38], "N59": [4.82, 1.87, 10.21], "N60": [4.96, 6.52, 9.99], "N61": [7.26, 7.85, 3.43], "N62": [4.25, 1.96, 4.33], "N63": [1.7, 2.18, 4.42], "N64": [8.2, 1.24, 6.52], "Si65": [0.89, 9.34, 6.56], "Si66": [2.95, 9.13, 10.43], "Si67": [10.32, 6.74, 5.67], "Si68": [1.88, 3.47, 0.88], "Si69": [6.73, 0.32, 6.06], "Si70": [2.07, 5.41, 6.33], "Si71": [3.76, 9.37, 2.68], "Si72": [5.75, 5.49, 5.22], "Si73": [10.85, 1.45, 8.01], "Si74": [4.27, 3.53, 5.05], "Si75": [6.41, 1.53, 9.67], "Si76": [9.79, 2.87, 1.7], "Si77": [5.62, 3.99, 7.84], "Si78": [1.17, 6.35, 0.41], "Si79": [3.48, 2.45, 9.13], "Si80": [1.11, 10.22, 2.11], "Si81": [9.62, 10.22, 3.07], "Si82": [3.46, 5.54, 9.41], "Si83": [9.39, 6.96, 10.65], "Si84": [1.24, 7.14, 8.8], "Si85": [5.44, 9.52, 8.44], "Si86": [6.53, 6.42, 9.26], "Si87": [8.01, 6.3, 3.68], "Si88": [8.48, 1.75, 4.43], "Si89": [5.54, 5.07, 2.37], "Si90": [2.92, 1.78, 3.28], "Si91": [7.44, 4.7, 0.83], "Si92": [7.69, 8.43, 1.91], "Si93": [6.12, 8.46, 4.52], "Si94": [4.84, 7.47, 0.77], "Si95": [11.19, 2.34, 3.77], "Si96": [7.95, 5.44, 6.74], "Si97": [10.43, 7.3, 2.68], "Si98": [4.79, 2.54, 1.08], "Si99": [10.35, 3.78, 6.24], "Si100": [3.87, 6.66, 3.83], "Si101": [8.17, 2.56, 7.61], "Si102": [7.41, 8.99, 9.97], "Si103": [7.93, 8.29, 7.11], "Si104": [7.45, 1.14, 1.7], "Si105": [10.16, 9.35, 8.9], "Si106": [2.25, 8.09, 5.03], "Si107": [3.48, 10.44, 7.3], "Si108": [5.49, 0.96, 3.66], "Si109": [2.04, 2.47, 6.17], "Si110": [0.99, 1.05, 10.33], "Si111": [9.46, 0.06, 6.2], "Tl112": [9.18, 2.37, 10.31]}}, "gap_in_hse06_ev": 3.91, "gap_in_r2scan_ev": 3.02, "levels": [{"charges": "0/−1", "above_valence_edge_in_hse06_ev": 0.76, "below_conduction_edge_in_hse06_ev": 3.15, "above_valence_edge_in_r2scan_ev": 0.34, "notes_on_hse06": ["Here the spin changes on the atoms beside the Tl, and hardly on the Tl itself."]}, {"charges": "−1/−2", "above_valence_edge_in_hse06_ev": 2.3, "below_conduction_edge_in_hse06_ev": 1.61, "above_valence_edge_in_r2scan_ev": 1.42}, {"charges": "−2/−3", "above_valence_edge_in_hse06_ev": 2.1, "below_conduction_edge_in_hse06_ev": 1.81, "above_valence_edge_in_r2scan_ev": 1.5}, {"charges": "−1/−3", "above_valence_edge_in_hse06_ev": 2.2, "below_conduction_edge_in_hse06_ev": 1.71, "above_valence_edge_in_r2scan_ev": 1.46}], "vertical_levels": [{"from_charge": "0", "to_charge": "−1", "above_valence_edge_in_hse06_ev": 1.88, "below_conduction_edge_in_hse06_ev": 2.04}, {"from_charge": "−1", "to_charge": "−2", "above_valence_edge_in_hse06_ev": 4.16, "below_conduction_edge_in_hse06_ev": -0.25, "notes_on_hse06": ["Here it lies within the conduction band."]}, {"from_charge": "−2", "to_charge": "−1", "above_valence_edge_in_hse06_ev": 1.02, "below_conduction_edge_in_hse06_ev": 2.89}, {"from_charge": "−2", "to_charge": "−3", "above_valence_edge_in_hse06_ev": 3.03, "below_conduction_edge_in_hse06_ev": 0.88}, {"from_charge": "−3", "to_charge": "−2", "above_valence_edge_in_hse06_ev": 1.36, "below_conduction_edge_in_hse06_ev": 2.56}], "u_by_charge_in_hse06_ev": {"−2": -0.2}, "states_in_hse06": [{"charge": "0", "unpaired_electrons": 1, "carriers": "on or beside the defect", "lowest_of_the_charges_tried_at_fermi_levels": "below 0.76 eV", "formation_energy_in_r2scan_ev": 7.52, "bonds_of_the_added_Tl": "N at 1.99, N at 2.03, N at 2.36, N at 2.44 Å", "atoms_with_most_spin": [{"atom": "N13", "spin": 0.44, "from_the_added_atom_angstrom": 2.4, "bonds": "Si at 1.71, Si at 1.72, Tl at 2.44 Å"}, {"atom": "N37", "spin": 0.38, "from_the_added_atom_angstrom": 4.6, "bonds": "Si at 1.76, Si at 1.76, Si at 1.79 Å"}], "other_minima": [{"uncorrected_energy_over_this_in_hse06_ev": 0.06, "unpaired_electrons": 1, "carriers": "some trapped elsewhere in the film"}, {"uncorrected_energy_over_this_in_hse06_ev": 0.64, "unpaired_electrons": 1}], "unpaired_electrons_tried_in_either_method": [1], "starts": {"HSE06": 4, "r²SCAN": 14}, "largest_force_ev_per_angstrom": 0.021, "relaxed_positions_of_atoms_that_moved_over_0.15_angstrom": {"N13": [10.25, 1.59, 0.72], "N28": [9.32, 1.84, 8.45], "N39": [9.05, 4.17, 0.93], "N51": [7.65, 1.98, 10.8], "Si101": [8.13, 2.49, 7.48], "Tl112": [9.47, 3.19, 9.91]}}, {"charge": "−1", "unpaired_electrons": 0, "lowest_of_the_charges_tried_at_fermi_levels": "above 0.76 eV and below 2.20 eV", "formation_energy_in_r2scan_ev": 7.86, "correction_included_in_hse06_ev": 0.04, "bonds_of_the_added_Tl": "N at 2.01, N at 2.05, N at 2.23, N at 2.38 Å", "unpaired_electrons_tried_in_either_method": [0], "starts": {"HSE06": 2, "r²SCAN": 9}, "largest_force_ev_per_angstrom": 0.011, "relaxed_positions_of_atoms_that_moved_over_0.15_angstrom": {"N28": [9.33, 1.84, 8.42], "N39": [9.04, 4.18, 0.95], "N51": [7.65, 1.97, 10.8], "N64": [8.18, 1.19, 6.38], "Si101": [8.13, 2.49, 7.47], "Tl112": [9.49, 3.18, 9.91]}}, {"charge": "−2", "unpaired_electrons": 1, "carriers": "on or beside the defect", "formation_energy_in_r2scan_ev": 9.28, "correction_included_in_hse06_ev": 0.33, "bonds_of_the_added_Tl": "N at 2.33, N at 2.41, N at 2.45 Å", "atoms_with_most_spin": [{"atom": "Tl112", "spin": 0.38}, {"atom": "N28", "spin": 0.16, "from_the_added_atom_angstrom": 2.3, "bonds": "Si at 1.64, Si at 1.67, Tl at 2.33 Å"}, {"atom": "N40", "spin": 0.14, "from_the_added_atom_angstrom": 2.7, "bonds": "Si at 1.76, Si at 1.76, Si at 1.86 Å"}], "unpaired_electrons_tried_in_either_method": [1], "starts": {"HSE06": 1, "r²SCAN": 13}, "largest_force_ev_per_angstrom": 0.017, "relaxed_positions_of_atoms_that_moved_over_0.15_angstrom": {"N8": [7.81, 5.71, 10.32], "N13": [10.23, 1.83, 0.45], "N18": [7.14, 5.16, 2.46], "N28": [9.36, 1.89, 8.58], "N29": [5.47, 4.03, 1.06], "N38": [0.51, 0.38, 8.84], "N39": [9.06, 4.34, 0.95], "N40": [10.96, 6.22, 10.32], "N48": [8.97, 7.13, 1.68], "N51": [7.57, 2.38, 10.95], "N56": [9.12, 8.91, 10.2], "N58": [6.65, 10.52, 9.55], "Si75": [6.53, 1.76, 9.74], "Si83": [9.39, 6.05, 11.08], "Si85": [5.52, 9.68, 8.59], "Si91": [7.27, 4.25, 0.84], "Si104": [7.48, 1.29, 1.61], "Tl112": [10.44, 3.68, 9.59]}}, {"charge": "−3", "unpaired_electrons": 0, "carriers": "on or beside the defect", "lowest_of_the_charges_tried_at_fermi_levels": "above 2.20 eV", "formation_energy_in_r2scan_ev": 10.78, "correction_included_in_hse06_ev": 1.06, "bonds_of_the_added_Tl": "N at 2.59 Å", "unpaired_electrons_tried_in_either_method": [0, 2], "starts": {"HSE06": 1, "r²SCAN": 28}, "largest_force_ev_per_angstrom": 0.011, "relaxed_positions_of_atoms_that_moved_over_0.15_angstrom": {"N8": [7.82, 5.72, 10.34], "N18": [7.12, 5.16, 2.48], "N28": [9.34, 1.81, 8.59], "N29": [5.48, 4.03, 1.06], "N38": [0.54, 0.36, 8.82], "N39": [9.06, 4.35, 0.98], "N40": [10.97, 6.39, 10.42], "N48": [8.95, 7.11, 1.73], "N51": [7.56, 2.38, 10.96], "N56": [9.12, 8.93, 10.2], "N58": [6.64, 10.52, 9.56], "Si75": [6.54, 1.76, 9.73], "Si83": [9.41, 6.04, 11.11], "Si85": [5.52, 9.68, 8.59], "Si87": [8.02, 6.28, 3.52], "Si91": [7.28, 4.26, 0.86], "Si102": [7.51, 9.09, 10.02], "Si104": [7.49, 1.28, 1.61], "Tl112": [10.65, 3.89, 9.43]}}]}